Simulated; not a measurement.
{"formula": "C10H14ClMnN5O5", "space_group": "P-1", "property": "band gap and magnetic moments under pressure", "method": {"name": "r²SCAN+rVV10, from cells of slightly less and more volume with the shape and atoms relaxed, at 0 K", "program": "dft", "known_error": "In our tests of r²SCAN on nine mostly stiff crystals without moments, the gap's dE/d ln V was on average 1.0 eV from the measured one and its dE/dP 7 meV per GPa, though a soft crystal's error per GPa can be many times that, and those tests say nothing of a magnet's slopes."}, "notes": ["Its molecules, chains or layers are only weakly bound to one another, so the modulus, and any slope per GPa, is rough.", "The remaining notes are on the crystal's structure and ground state.", "r²SCAN makes azides too stable beside N₂. So an azide can seem stable though the real one would release energy by giving off N₂.", "Without a U, the gap in r²SCAN+rVV10 of a compound with moments on an open d shell can be several times too narrow.", "r²SCAN+rVV10 can choose the wrong magnetic order, or give one to a crystal that really has none."], "caution": "Some of these results are doubtful; see the notes after them.", "structure": {"cell": {"a": 6.757, "b": 10.376, "c": 10.858, "alpha": 67.37, "beta": 76.31, "gamma": 83.92}, "sites": [["Mn", "2i", 0.1996, 0.2726, 0.9079], ["C", "2i", 0.2301, 0.7974, 0.3093], ["C", "2i", 0.2348, 0.9027, 0.356], ["C", "2i", 0.2413, 0.1237, 0.4656], ["C", "2i", 0.2461, 0.8718, 0.4918], ["C", "2i", 0.2499, 0.2239, 0.5181], ["C", "2i", 0.2477, 0.6272, 0.5252], ["C", "2i", 0.2522, 0.981, 0.5453], ["C", "2i", 0.2527, 0.7299, 0.5751], ["C", "2i", 0.2744, 0.9471, 0.6792], ["C", "2i", 0.2866, 0.0498, 0.7273], ["O", "2i", 0.0635, 0.587, 0.1411], ["O", "2i", 0.2351, 0.5619, 0.3473], ["O", "2i", 0.2854, 0.284, 0.6949], ["O", "2i", 0.3887, 0.6557, 0.9041], ["O", "2i", 0.3996, 0.4452, 0.8207], ["N", "1a", 0, 0, 0], ["N", "1d", 0.5, 0, 0], ["N", "2i", 0.0286, 0.8789, 0.0456], ["N", "2i", 0.2359, 0.6618, 0.3936], ["N", "2i", 0.2724, 0.1867, 0.6484], ["N", "2i", 0.4255, 0.1115, 0.9805], ["H", "2i", 0.0663, 0.4905, 0.1451], ["H", "2i", 0.1153, 0.5832, 0.2204], ["H", "2i", 0.2194, 0.8147, 0.2063], ["H", "2i", 0.2281, 1.0091, 0.2837], ["H", "2i", 0.2237, 0.161, 0.3608], ["H", "2i", 0.241, 0.3355, 0.4621], ["H", "2i", 0.2537, 0.5163, 0.5845], ["H", "2i", 0.2608, 0.6959, 0.6812], ["H", "2i", 0.2876, 0.8407, 0.7495], ["H", "2i", 0.2853, 0.6467, 0.9867], ["H", "2i", 0.3114, 0.0286, 0.8276], ["H", "2i", 0.401, 0.5185, 0.8581], ["H", "2i", 0.4681, 0.5555, 0.241], ["H", "2i", 0.5174, 0.6741, 0.9191], ["Cl", "2i", 0.1281, 0.2937, 0.1357]], "relaxed_in": "r²SCAN+rVV10", "starting_structure": "a measured one from the Crystallography Open Database"}, "values": {"gap_slope_with_pressure_meV_per_GPa": -51.6, "gap_slope_with_log_volume_eV": 1.07, "least_direct_gap_slope_with_log_volume_eV": 0.92, "log_moment_slope_with_log_volume": -0.03, "hydrostatic_bulk_modulus_GPa": 20.6}, "ground_state": {"method": "r²SCAN+rVV10", "program": "dft", "energy_above_hull_meV_per_atom": 310, "band_gap_eV": 1.29, "magnetic_order": "antiferromagnetic"}, "notes_on_the_results": {"notes": ["With 2% less and more volume (steps of 0.02 in ln V), and the shape and atoms relaxed, in the same magnetic order, the pressure changes by +0.44 and −0.38 GPa, which is a bulk modulus of 20.6 GPa. Each 1% of volume changes a by 0.46%, b by 0.11% and c by 0.27%, and the angles too.", "The r²SCAN+rVV10 gap changes by −21 meV when squeezed and by +22 meV when stretched, so dE/d ln V is 1.07 eV and dE/dP is −51.6 meV per GPa.", "The least direct gap changes by −18 meV when squeezed and by +19 meV when stretched, so its dE/d ln V is 0.92 eV and its dE/dP is −44.7 meV per GPa.", "The integral of the spin density's size, which is 0.14 μB per atom, changes by +0.06% when squeezed and by −0.06% when stretched, so d ln m/d ln V is −0.03.", "A slope of under 1 eV in the volume is within the method's error, so even its sign is unsure.", "The remaining notes are on the crystal's structure and ground state.", "Its volume ends 6% smaller than in the measured structure from which it began. The calculation leaves out thermal and zero-point expansion."]}, "run_times": {"this_property": ["r²SCAN+rVV10 relaxation in a fixed cell, 11 runs (72 atoms, 72 k-points, spin-polarised): from 3.8 min (5 steps) to 14 min (8 steps) on 16 vCPUs, summing to 90 min.", "r²SCAN+rVV10 single point with band energies, 3 runs (72 atoms, 72 k-points, bands at 57 k-points, spin-polarised): 96 s to 4.6 min each on 16 vCPUs, summing to 8.8 min.", "Together these used 26 vCPU-hours."]}}